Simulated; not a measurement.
{"formula": "FePdGa2", "space_group": "P4/mmm", "property": "magnetic ground state among collinear orders", "method": {"name": "r²SCAN", "program": "dft", "known_error": "On metals of V to Ni other than oxides and halides in our tests, it told rightly whether a magnet has a net moment or is an antiferromagnet in 82 of 96, made strong magnets' net moments 14% too large on average, and gave moments to 13 of 22 that have no magnetic order. Its competing phases and elements may have used any of our builds. Put on one zero, their energies agreed within 0.13 meV per atom in nine of ten, but about one magnetic run in fifty ended in another state."}, "notes": ["The moments are spins alone, and a site's is that within a sphere whose radius is about 0.4 of its atom's shortest bond.", "r²SCAN puts the magnetic metals Cr, Fe and Co too low in energy beside many of their compounds, so one that has been made can seem unstable, most of all where that element is among its competing phases.", "Plain r²SCAN's moments in the antiferromagnetic metals that we tested were about right where the measured ones are large, but 1 to 2 μB too high where those are about 2 μB or less. Plain r²SCAN also gives moments, small or large, to many metals that have no magnetic order."], "caution": "Some of these results are doubtful; see the notes after them.", "structure": {"cell": {"a": 2.963, "c": 6.117}, "sites": [["Fe", "1a", 0, 0, 0], ["Pd", "1b", 0, 0, 0.5], ["Ga", "2h", 0.5, 0.5, 0.2276]], "relaxed_in": "r²SCAN", "starting_structure": "a calculated one from the Alexandria database"}, "values": {"magnetic_order": "antiferromagnetic", "kind_of_order_is_decided_in_this_method": true, "net_moment_μB_per_formula_unit": 0.0, "site_moments_μB": {"Fe": [2.0, -2.0], "Pd": [0.06, -0.06]}, "list_of_orders": [{"order": "the ground state's order (spins opposed in all of the Fe–Fe pairs at 3.05 Å and none at 5.98 Å)", "energy_meV_per_magnetic_atom": -167}, {"order": "spins opposed in all of the Fe–Fe pairs at 3.05 Å and all at 5.98 Å", "energy_meV_per_magnetic_atom": -132}, {"order": "spins opposed in half of the Fe–Fe pairs at 3.05 Å and none at 5.98 Å (2.6 μB on Fe)", "energy_meV_per_magnetic_atom": -105}, {"order": "parallel spins (2.5 μB on Fe)", "energy_meV_per_magnetic_atom": 0}]}, "ground_state": {"method": "r²SCAN", "program": "dft", "energy_above_hull_meV_per_atom": 98}, "notes_on_the_results": {"notes": ["By their coarse meshes of k-points, the list's energies can be several meV off.", "Spins are opposed in all of the Fe–Fe pairs at 2.96 Å and in none at 4.19 Å. The spins form alternating (110) layers, 2.1 Å apart.", "This is the lowest state found from 14 collinear starts. The list's distances and energies, per Fe, are from rougher runs with fewer k-points, on one structure close to the final one. With the two compared states relaxed and with the full k-points, this state lies 113 meV per Fe below parallel spins. The list leaves out further states, from +17.0 up."]}}